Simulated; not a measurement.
{"material": "amorphous In₅₉Sn₄₁ oxide", "nominal_atomic_percent": {"In": 21.81, "O": 63.03, "Sn": 15.16}, "how_its_cells_were_made": "The learned potential PET-MAD-S 1.6 cooled 6 melts of about 100 atoms (starting temperature 3400 to 4000 K) at 79 to 250 K/ps, with its pressure corrected to DFT's, to 45% of their starting temperature, and then to 300 K in a few ps. VASP, in r²SCAN+rVV10 without spin, then relaxed each glass's atoms and volume at 0 K. Springs kept the hot anions from pairing. So fast a quench leaves more disorder than a real glass has, and the composition may really crystallise or unmix.", "cell": "Number 5 of 6. One cell's values scatter about the glass's.", "atoms_in_the_cell": {"In": 22, "O": 63, "Sn": 15}, "structure": {"method": "A learned potential's quench, last relaxed in r²SCAN+rVV10 by our DFT code.", "cubic_cell_side_angstrom": 10.887, "positions_angstrom": {"In": [[3.46, 7.05, 1.2], [0.46, 4.87, 2.51], [6.75, 1.75, 7.24], [9.18, 7.5, 5.29], [2.6, 1.79, 2.33], [9.89, 2.44, 5.01], [3.93, 1.12, 9.69], [1.12, 5.53, 6.14], [8.38, 5.04, 3.33], [9.54, 1.58, 1.75], [10.31, 7.83, 1.17], [9.62, 4.78, 10.77], [7.77, 10.39, 4.03], [9.09, 4.75, 7.3], [6.23, 6.13, 6.25], [2.48, 4.05, 10.5], [5.83, 9.22, 7.03], [7.72, 10.26, 10.44], [3.73, 6.25, 8.62], [6.28, 4.17, 9.33], [7.83, 7.21, 9.61], [4.58, 9.18, 10.17]], "O": [[5.09, 4.88, 7.62], [8.21, 5.58, 5.32], [3.25, 8.38, 2.85], [7.32, 5.34, 10.79], [7.21, 7.99, 6.11], [0.7, 1.51, 9.37], [4.38, 2.83, 3.3], [4.22, 9.79, 5.58], [7.0, 3.62, 2.71], [8.23, 8.4, 0.58], [1.89, 3.61, 3.2], [8.46, 8.43, 3.4], [4.25, 0.36, 2.05], [7.83, 2.69, 5.54], [10.87, 6.4, 4.31], [5.12, 2.22, 6.04], [2.61, 6.26, 4.69], [5.39, 4.81, 4.84], [2.67, 3.98, 5.82], [5.98, 9.34, 3.4], [2.29, 0.16, 3.67], [1.19, 9.87, 7.78], [4.17, 9.95, 8.2], [9.68, 0.29, 10.52], [5.16, 2.44, 8.67], [5.67, 0.13, 10.66], [2.88, 1.58, 7.76], [4.07, 5.33, 2.2], [0.71, 1.17, 5.49], [4.54, 5.09, 10.48], [10.19, 3.94, 8.93], [10.31, 6.68, 7.07], [7.81, 0.5, 8.66], [3.08, 2.28, 0.33], [10.63, 3.95, 6.17], [6.42, 1.08, 3.6], [8.92, 2.82, 0.23], [0.46, 8.87, 10.49], [9.76, 9.6, 5.57], [7.77, 0.29, 1.53], [2.79, 10.47, 10.51], [1.38, 6.74, 1.81], [7.21, 10.73, 6.18], [9.57, 5.89, 1.78], [6.73, 6.17, 2.55], [2.56, 4.47, 8.48], [4.47, 7.49, 7.04], [9.94, 6.74, 9.98], [5.37, 8.01, 0.86], [1.54, 8.9, 5.26], [5.87, 2.9, 0.48], [3.2, 7.57, 10.11], [1.88, 7.26, 7.71], [7.46, 5.85, 8.09], [0.26, 9.02, 2.83], [9.62, 0.65, 3.72], [9.82, 3.4, 3.11], [7.85, 3.13, 8.35], [0.68, 0.98, 1.54], [9.88, 1.2, 7.38], [9.25, 8.88, 8.51], [6.53, 8.79, 9.15], [0.71, 4.33, 0.51]], "Sn": [[3.5, 4.54, 4.03], [3.84, 3.29, 7.24], [1.06, 0.99, 7.45], [0.45, 10.44, 4.28], [1.54, 7.63, 3.66], [6.9, 8.07, 2.15], [5.98, 1.24, 1.58], [8.89, 10.31, 7.24], [6.11, 2.89, 4.41], [5.84, 4.73, 1.36], [4.07, 10.02, 3.61], [0.86, 10.85, 10.71], [0.14, 7.91, 8.64], [2.86, 8.94, 6.88], [9.45, 2.05, 9.3]]}}, "density": {"method": "The volume that VASP's r²SCAN+rVV10 gave after the learned potential's quench.", "known_error": "It was 4% from the measured density (root mean square) in 45 oxide glasses and dense films.", "g_per_cm3": 6.84}, "thermal_conductivity": {"method": "Calculated by the harmonic theory of Allen and Feldman, in r²SCAN+rVV10 without spin, by our plane-wave PAW DFT code. That relaxed the cell's atoms again at its volume, to 0.003 eV/Å, and found its force constants by perturbation theory, at 500 eV and Γ. They were interpolated to 4×4×4 wavevectors, with the long-ranged forces of the Born charges. A mode's diffusivity sums its couplings to the others by the heat flux, and we gave that sum's delta function a Gaussian's standard deviation of 1.1 meV, which is four spacings of the lower half of the modes. The modes have Bose–Einstein statistics, and the structure is frozen at every temperature. Anharmonicity, the long free paths of sound waves, any electrons' heat and a film's interfaces are left out.", "known_error": "It usually reads low, and it failed its check on films. For about 55 bulk oxide glasses at room temperature, it gave a median 0.8 of the measured value, and 0.65 to 1.1 for eight in ten. About a quarter of those were measured as diffusivities, which we multiplied by our own heat capacities. For 19 oxide and nitride films the median was 0.8 too, but that range was 0.5 to 1.6, and it predicted the changes between one laboratory's films no better than assuming none. In–Zn and In–Ga–Zn oxides read 0.45 to 0.75, and no oxide of Hf or Zr could be checked. Other temperatures are nearly unchecked, and the cold values can be much lower still, as Si₃N₄'s was at 100 K.", "at_300_k_w_per_m_k": 0.82, "along_x_y_and_z_at_300_k_w_per_m_k": [0.848, 0.802, 0.809], "by_temperature_w_per_m_k": {"100 K": 0.445, "150 K": 0.592, "200 K": 0.696, "250 K": 0.769, "300 K": 0.82, "400 K": 0.881, "500 K": 0.914, "600 K": 0.934}}, "dielectric_response": {"method": "Perturbation theory in r²SCAN+rVV10 by our DFT code, on a shifted 2×2×2 mesh, with the ions' part from the harmonic modes at Γ. One soft mode can dominate that part in a cell.", "known_error": "These weren't themselves checked against measurements. In 356 oxide cells both constants were a median 2% above those of a method in VASP, whose static constant erred by about 25% against measured oxides. That one was 1.6 to 1.8 times too high for five of nine films with much La or Zr, and only 0.4 to 0.6 of the four highest measured constants, those of Nb₂O₅, SrTa₂O₆, LaLuO₃ and a bismuth borate.", "electronic_dielectric_constant": 4.44, "static_dielectric_constant": 14.3, "mean_born_charges_e": {"In": 3.34, "O": -2.13, "Sn": 4.04}}, "notes_on_the_results": {"remarks": ["3 of the 6 melts showed Bragg peaks at first, and ended amorphous only when cooled again, faster."]}, "run_times": ["r²SCAN+rVV10 relaxation, perturbation theory with a field and Allen–Feldman sums in our DFT code (100 atoms): 677 s on 16 vCPUs (AMD EPYC)."]}